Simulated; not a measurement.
{"formula": "Rb2CuNiO4", "space_group": "Fdd2", "property": "refractive index and optical absorption", "method": {"name": "r²SCAN+U by independent particles, moved to HSE06's gap, without excitons, local fields, phonons or spin–orbit coupling", "program": "dft", "known_error": "We have no test on magnets, and in our tests on 54 other crystals with direct gaps over 1.2 eV, it missed the refractive index measured below the gap by 3% on average."}, "notes": ["The onsets share the error of HSE06's gap. In our tests on 44 magnetic insulators of 3d metals, HSE06 missed the measured gap, mostly an edge of absorption, by 0.7 eV on average, and was usually too wide.", "The remaining notes are on the crystal's structure and ground state.", "r²SCAN binds monovalent Cu in oxides too weakly against divalent Cu and the metal, by about 0.1 eV for each Cu atom in our test against measurement. So it makes Cu₂O unstable against CuO and Cu, though the real one is stable.", "In our tests on oxides, the gap in r²SCAN with a U missed measured ones by 0.5 eV on average, and was about as often too wide as too narrow.", "r²SCAN+U can choose the wrong magnetic order, or give one to a crystal that really has none.", "With a U, an order of the d orbitals can distort a crystal far more than it really does."], "caution": "Some of these results are doubtful; see the notes after them.", "values": {"refractive_index_at_long_wavelengths": 1.8, "electronic_permittivity": 3.23, "refractive_index_at_589_nm": 1.88, "refractive_index_at_589_nm_by_polarisation": {"along a": 2.15, "along b": 1.89, "along c": 1.54}, "birefringence_at_long_wavelengths": 0.492, "birefringence_at_589_nm": 0.607, "abbe_number": 13, "onset_of_direct_absorption_at_1_per_μm_eV": 3.3, "onset_above_band_gap_eV": 0.52, "onset_of_direct_absorption_at_10_per_μm_eV": 3.89, "direct_absorption_at_589_nm_per_μm": 0, "efficiency_of_an_ideal_solar_cell_0.5_μm_thick_by_direct_absorption_percent": 1.5}, "structure": {"cell": {"a": 5.364, "b": 13.426, "c": 18.799}, "sites": [["Rb", "8a", 0, 0, 0], ["Rb", "8a", 0, 0, 0.3359], ["Cu", "8a", 0, 0, 0.1675], ["Ni", "8a", 0, 0, 0.6661], ["O", "16b", 0.0039, 0.3391, 0.9209], ["O", "16b", 0.0053, 0.3422, 0.4135]], "relaxed_in": "r²SCAN+U (U = 2.4 eV on Ni)", "starting_structure": "a calculated one from the Alexandria database"}, "ground_state": {"method": "r²SCAN+U", "program": "dft", "energy_above_hull_meV_per_atom": 99, "magnetic_order": "antiferromagnetic"}, "notes_on_the_results": {"notes": ["Every transition is moved up by 1.50 eV, which makes the least direct gap 2.78 eV, as in HSE06. That is also its band gap.", "The transition across r²SCAN+U's least direct gap is forbidden or nearly so: its Kane energy 2|p|²/m is under 0.01 eV. The first transition at that point whose mean Kane energy is 1 eV or more lies 1.61 eV higher.", "Direct absorption that is under 1 per μm, but can still matter in a thick piece, begins at the least direct gap of 2.78 eV.", "Some polarisation reaches 1 per μm at 3.26 eV, and at 3.39 eV all of them do, a spread of 0.12 eV. By axis, it is first reached at 3.26 eV along a, 3.36 eV along b and 3.39 eV along c.", "Up to 10 eV, the mean ε₂, smoothed by 0.1 eV, has 6 peaks, of which the lowest in energy and the most prominent are 4.0 at 4.4 eV, 4.6 at 4.9 eV, 2.9 at 6.0 eV and 1.9 at 6.7 eV.", "Sunlight (AM1.5G) offers 3.3 mA/cm² above the band gap of 2.78 eV, of which a film 500 nm thick on a mirror, with no reflection at its front, absorbs 0.7. With only the radiative loss of a perfect absorber with that gap, a film's efficiency would be 1.5%. That is as uncertain as the absorption near the edge.", "The shift exceeds the gap that it corrects, so the strength of the absorption near the edge is uncertain. Where that absorption is strong, the index is uncertain too, even at long wavelengths. In a magnet one shift for all transitions is crude, and those within an ion's own shell, which colour many such crystals, are missing.", "The remaining notes are on the crystal's structure and ground state.", "The crystal's structure is within 0.1 Å of space group Fddd.", "The crystal's relaxation began in space group Fddd with 16 atoms in the primitive cell, and didn't keep that symmetry."]}, "run_times": {"this_property": ["HSE06 single point with band energies (32 atoms, 12 k-points, bands at 8 k-points, spin-polarised): 3.0 min on 32 vCPUs (Intel Xeon).", "r²SCAN+U single point with independent-particle optics (32 atoms, 80 k-points, 306 bands, k·p interpolation between the k-points, spin-polarised): 10 min on 16 vCPUs (Intel Xeon).", "r²SCAN+U single point with independent-particle optics (32 atoms, 80 k-points, 1 k-point for the optics, 65 empty bands, spin-polarised): 5.3 min on 16 vCPUs (Intel Xeon).", "Together these used 5.7 vCPU-hours."]}}